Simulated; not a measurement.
{"material": "amorphous SiO₂/largely crystalline HfO₂ with an oxide layer of 50% Dy and 50% Ti", "family": "dipole layers between amorphous silica and largely crystalline hafnia", "design": {"dopant": "Dy", "codopant": "Ti", "share": 50}, "added_cations_1e14_per_cm2": {"Dy": 3.63, "Ti": 3.63}, "method": "Learned potentials made this structure. NEP89 quenched the two films, and PET-MAD relaxed them, and then, with every mass set to 25 u, melted the middle of the stack at 5000 K, held it at 3200 K for 4.5 ps, cooled it to 1400 K in 9 ps and then to 100 K, and relaxed it. r²SCAN in our DFT code at 500 eV (PAW, Γ point, dipole correction) then relaxed it for up to 12 steps, towards 0.12 eV/Å. Atoms tagged 0 stayed where the potentials put them, and those tagged 2 moved as one body. The undoped stacks' and crystalline oxides' values were calculated beforehand in our DFT code, with the same PAW files. A threshold shift is the vacuum step of a blank, which is the same stack with a layer of HfO₂, less this stack's. The learned potential is poor for open 4f shells, so it melted Y in place of Dy, and only the DFT relaxation tells the two apart. There Dy is trivalent, with its 4f electrons held in the core, so their levels are left out of the gap.", "check_against_measurements": "This method missed its check: for six elements, differences between mean shifts were 0.32 V off, where 0.25 was allowed and predicting no change gives 0.44. That supports a large change's direction, and not its size. The other quantities are unchecked. Measured with Dy alone, in other stacks: about −0.25 V from a 1 nm cap, of which an unknown share reached the interface (Van Elshocht et al., Journal of Vacuum Science and Technology B 27, 209, 2009). Measured with Ti alone, in other stacks: about +0.25 V for 1 nm of its oxide (Maeng et al., Applied Physics Letters 96, 082905, 2010).", "limits": "There is no silicon channel, gate metal or fixed charge, and the layer was put at the interface by hand. The potentials have no explicit long-range electrostatics. PET-MAD's energies favour large dipoles more than r²SCAN's do, so it probably exaggerates differences between layers. The slab's free faces can set its gap. The melt's height is fixed by an assumed volume for each oxide, which the added thickness mostly repeats.", "note": "This is one small glass. Its step scatters from glass to glass by 0.6 to 1.2 V, depending on the layer, so only the mean of many is a prediction. A state's shares are as our DFT code divides it among the atoms, and another division would give other shares.", "caution": "Some of these results are doubtful; see the notes after them.", "zero_of_the_shifts": "The blank only adds HfO₂ to HfO₂, which should shift nothing, yet its vacuum step lies 0.26 ± 0.05 V from that of the stack with no layer, for an unknown cause. So the zero of these shifts is unsure by about that much, and those from the blank were mostly more negative than the measured ones. This layer's mean shift is negative from the blank and positive from the stack with no layer, so the calculation doesn't show which way it moves a threshold.", "threshold_shift_of_all_cells_V": {"mean": -0.219, "standard_error": 0.068, "cells": 127, "mean_from_the_stack_with_no_layer": 0.053}, "r2SCAN": {"vacuum_step_hafnia_less_silica_eV": -0.404, "slab_gap_eV": 3.355, "highest_filled_state_shares": {"O": 0.95, "Si": 0.0, "Hf": 0.05, "Ti": 0.0, "Dy": 0.0}, "lowest_empty_state_shares": {"O": 0.19, "Si": 0.01, "Hf": 0.02, "Ti": 0.78, "Dy": 0.0}, "threshold_shift_V": -1.451, "largest_force_left_eV_per_angstrom": 0.112, "dopants": {"Dy": {"effective_coordination_number": 5.31, "oxygen_bond_angstrom": 2.282, "share_of_its_oxygens_on_Si": 0.29, "share_of_its_oxygens_on_Hf": 0.65}, "Ti": {"effective_coordination_number": 4.03, "oxygen_bond_angstrom": 1.861, "share_of_its_oxygens_on_Si": 0.29, "share_of_its_oxygens_on_Hf": 0.53}}, "Si_O_Si_bridges": 42, "oxygens_on_one_Si": 11, "O_O_bonds": 0}, "structure_from_the_learned_potentials": {"cell_angstrom": [10.5, 10.5, 29.0], "elements": "O O O O O O O O O O Si O O Si O Si O Si Si Si O O Si O Si Si O O O O O O O O O Si Si Si Si O O O O Si Si Si Si O O O O O O Si O Si Si Si O Si Si O O O Si O O O O O O O Hf O O Hf O O O Hf Hf O Hf O Hf Hf Hf Hf O Hf O O Hf O O O Hf Hf Hf O O O O O O O O O O O O Hf Hf O Hf Hf O O O Hf O O Hf O O O O O Hf O O O O O O Hf O O Hf O O O O Hf O O O O O Ti O O Dy Ti O O Dy O Dy Ti Dy O O O Ti O", "tags": "0000001010011001100101110011100000010111111100110101001010111010101111111112112222111122112121221122222111122212112212111111212121221221221122221111111111111111111111", "positions_angstrom": [[5.554, 1.892, 6.183], [6.562, 4.452, 5.675], [10.26, 9.547, 7.621], [0.335, 1.472, 8.74], [4.855, 10.169, 7.548], [3.696, 0.195, 5.207], [8.03, 5.581, 11.839], [0.95, 10.071, 5.294], [10.454, 8.05, 12.643], [6.982, 8.707, 7.649], [5.445, 3.518, 6.478], [4.4, 9.044, 13.575], [4.812, 1.336, 11.462], [2.313, 3.588, 6.111], [0.058, 5.784, 7.886], [3.584, 7.31, 9.673], [2.216, 4.921, 12.314], [0.138, 5.9, 6.272], [1.889, 1.726, 8.343], [4.562, 7.926, 12.447], [4.656, 7.613, 8.453], [2.083, 7.282, 9.023], [3.087, 5.363, 13.614], [7.99, 3.891, 9.698], [2.177, 0.62, 5.667], [10.296, 10.442, 8.949], [1.376, 3.021, 16.407], [2.847, 1.414, 14.716], [9.662, 3.517, 11.698], [8.821, 9.131, 5.59], [3.919, 3.954, 6.02], [5.776, 3.847, 8.068], [0.394, 7.495, 5.922], [2.238, 0.575, 7.276], [6.264, 9.827, 5.407], [6.28, 1.595, 12.153], [7.304, 8.705, 6.035], [3.37, 1.91, 10.984], [0.851, 6.203, 9.225], [3.932, 4.207, 14.368], [8.673, 0.064, 9.418], [6.512, 6.027, 9.889], [3.798, 8.256, 10.997], [2.778, 4.751, 10.798], [7.601, 5.665, 6.118], [6.919, 4.729, 8.871], [1.408, 1.924, 15.187], [6.081, 1.645, 13.736], [7.612, 5.646, 7.74], [3.828, 5.842, 10.258], [9.173, 5.46, 5.671], [9.709, 5.349, 15.211], [2.057, 3.175, 7.659], [10.387, 9.056, 6.078], [0.27, 9.478, 10.218], [5.102, 0.3, 6.064], [7.188, 6.786, 11.154], [5.566, 8.991, 8.414], [1.458, 4.842, 9.864], [7.599, 9.898, 10.427], [8.199, 3.98, 11.326], [7.103, 7.134, 5.581], [4.117, 6.485, 13.048], [1.957, 2.213, 5.245], [10.113, 8.246, 11.105], [1.336, 4.87, 5.761], [6.136, 9.491, 9.843], [8.299, 8.316, 10.88], [3.697, 3.463, 10.69], [10.31, 6.88, 10.249], [2.903, 1.352, 9.53], [6.981, 3.033, 11.83], [6.596, 0.168, 19.664], [1.286, 9.674, 19.672], [8.373, 9.64, 19.793], [1.325, 7.238, 22.26], [2.182, 6.058, 14.771], [8.158, 6.972, 19.764], [8.324, 5.873, 23.736], [10.075, 4.573, 23.365], [4.827, 1.989, 22.264], [4.827, 5.87, 23.733], [10.08, 5.663, 19.608], [8.381, 1.694, 20.153], [4.713, 2.144, 15.039], [1.362, 8.231, 18.181], [6.573, 9.822, 23.362], [6.577, 4.577, 23.363], [8.473, 4.446, 19.909], [10.059, 0.267, 19.716], [6.573, 8.35, 21.971], [1.358, 1.698, 20.146], [1.324, 1.988, 22.265], [3.106, 9.474, 17.918], [1.323, 8.678, 23.786], [8.322, 0.62, 23.74], [4.929, 2.931, 18.524], [3.102, 0.296, 19.632], [10.072, 9.824, 23.363], [3.076, 3.099, 21.979], [10.075, 3.1, 21.977], [8.322, 8.679, 23.783], [4.828, 3.43, 23.79], [4.844, 1.631, 20.148], [4.808, 9.644, 19.818], [3.124, 4.287, 18.091], [6.667, 1.556, 18.237], [4.821, 0.62, 23.735], [10.075, 8.349, 21.973], [3.074, 8.351, 21.973], [4.964, 0.364, 15.915], [8.324, 7.238, 22.258], [1.454, 2.976, 18.517], [1.354, 8.34, 16.134], [4.824, 7.238, 22.259], [3.076, 4.573, 23.365], [8.161, 7.871, 16.49], [1.325, 5.869, 23.734], [2.961, 6.876, 18.078], [6.524, 5.562, 19.606], [10.138, 7.089, 18.148], [6.161, 7.615, 12.066], [4.757, 8.148, 18.337], [10.126, 4.253, 17.894], [8.325, 3.43, 23.79], [1.347, 6.985, 20.096], [10.072, 5.821, 21.778], [10.156, 1.653, 18.235], [8.325, 1.987, 22.265], [4.77, 6.983, 20.138], [1.324, 3.427, 23.793], [3.067, 0.572, 21.779], [4.99, 3.375, 16.519], [3.075, 5.822, 21.779], [10.07, 0.571, 21.78], [3.071, 5.607, 19.712], [4.824, 8.678, 23.786], [6.572, 0.572, 21.779], [8.33, 2.938, 18.519], [1.291, 4.458, 19.878], [1.322, 0.619, 23.737], [6.576, 5.822, 21.776], [6.577, 3.1, 21.976], [3.073, 9.825, 23.364], [9.867, 9.663, 17.791], [9.976, 0.765, 12.383], [8.3, 10.479, 15.563], [6.585, 9.148, 18.04], [8.816, 2.578, 16.342], [10.093, 3.854, 15.974], [5.669, 6.326, 17.907], [4.804, 4.392, 19.969], [3.206, 9.536, 15.51], [0.282, 2.178, 12.376], [0.425, 2.805, 14.235], [7.237, 0.35, 11.671], [4.076, 5.532, 16.428], [0.667, 0.549, 15.626], [0.233, 7.184, 14.699], [8.507, 8.244, 18.166], [6.501, 9.26, 15.732], [4.66, 8.002, 16.211], [6.689, 4.041, 18.282], [3.117, 1.743, 18.232], [9.551, 0.634, 16.505], [2.099, 1.806, 11.945]]}, "structure_after_r2SCAN": {"cell_angstrom": [10.5, 10.5, 29.0], "elements": "O O O O O O O O O O Si O O Si O Si O Si Si Si O O Si O Si Si O O O O O O O O O Si Si Si Si O O O O Si Si Si Si O O O O O O Si O Si Si Si O Si Si O O O Si O O O O O O O Hf O O Hf O O O Hf Hf O Hf O Hf Hf Hf Hf O Hf O O Hf O O O Hf Hf Hf O O O O O O O O O O O O Hf Hf O Hf Hf O O O Hf O O Hf O O O O O Hf O O O O O O Hf O O Hf O O O O Hf O O O O O Ti O O Dy Ti O O Dy O Dy Ti Dy O O O Ti O", "tags": "0000001010011001100101110011100000010111111100110101001010111010101111111112112222111122112121221122222111122212112212111111212121221221221122221111111111111111111111", "positions_angstrom": [[5.554, 1.892, 6.183], [6.562, 4.452, 5.675], [10.26, 9.547, 7.621], [0.335, 1.472, 8.74], [4.855, 10.169, 7.548], [3.696, 0.195, 5.207], [8.05, 5.542, 11.822], [0.95, 10.071, 5.294], [10.464, 8.001, 12.61], [6.982, 8.707, 7.649], [5.445, 3.518, 6.478], [4.414, 8.953, 13.558], [4.82, 1.293, 11.456], [2.313, 3.588, 6.111], [0.058, 5.784, 7.886], [3.595, 7.271, 9.661], [2.245, 4.89, 12.256], [0.138, 5.9, 6.272], [1.889, 1.726, 8.343], [4.598, 7.839, 12.44], [4.656, 7.613, 8.453], [2.088, 7.259, 9.027], [3.148, 5.257, 13.557], [8.009, 3.887, 9.669], [2.177, 0.62, 5.667], [10.296, 10.442, 8.949], [1.416, 2.886, 16.316], [2.886, 1.286, 14.64], [9.641, 3.437, 11.68], [8.821, 9.131, 5.59], [3.919, 3.954, 6.02], [5.776, 3.847, 8.068], [0.394, 7.495, 5.922], [2.238, 0.575, 7.276], [6.264, 9.827, 5.407], [6.298, 1.565, 12.123], [7.304, 8.705, 6.035], [3.384, 1.865, 10.966], [0.858, 6.182, 9.223], [3.966, 4.059, 14.257], [8.675, 0.05, 9.4], [6.521, 6.022, 9.884], [3.813, 8.174, 11.006], [2.8, 4.707, 10.744], [7.601, 5.665, 6.118], [6.919, 4.729, 8.871], [1.444, 1.782, 15.108], [6.161, 1.594, 13.707], [7.612, 5.646, 7.74], [3.852, 5.78, 10.177], [9.173, 5.46, 5.671], [9.782, 5.219, 15.137], [2.057, 3.175, 7.659], [10.387, 9.056, 6.078], [0.284, 9.451, 10.19], [5.102, 0.3, 6.064], [7.221, 6.759, 11.147], [5.566, 8.991, 8.414], [1.463, 4.809, 9.834], [7.612, 9.873, 10.412], [8.194, 3.942, 11.299], [7.103, 7.134, 5.581], [4.198, 6.376, 13.013], [1.957, 2.213, 5.245], [10.126, 8.226, 11.082], [1.336, 4.87, 5.761], [6.146, 9.468, 9.84], [8.313, 8.296, 10.859], [3.706, 3.411, 10.648], [10.306, 6.855, 10.234], [2.913, 1.318, 9.508], [6.944, 3.019, 11.764], [6.621, 0.017, 19.564], [1.303, 9.526, 19.567], [8.399, 9.479, 19.686], [1.353, 7.078, 22.157], [2.249, 5.942, 14.719], [8.182, 6.813, 19.664], [8.353, 5.713, 23.633], [10.104, 4.413, 23.262], [4.856, 1.829, 22.16], [4.856, 5.71, 23.629], [10.11, 5.504, 19.511], [8.412, 1.535, 20.044], [4.747, 2.022, 14.987], [1.395, 8.073, 18.099], [6.602, 9.662, 23.259], [6.606, 4.417, 23.26], [8.513, 4.285, 19.805], [10.079, 0.119, 19.614], [6.602, 8.19, 21.867], [1.386, 1.546, 20.04], [1.352, 1.828, 22.161], [3.135, 9.325, 17.836], [1.352, 8.518, 23.682], [8.351, 0.46, 23.637], [4.952, 2.795, 18.439], [3.128, 0.147, 19.535], [10.101, 9.664, 23.26], [3.104, 2.939, 21.876], [10.104, 2.94, 21.874], [8.35, 8.519, 23.679], [4.857, 3.27, 23.686], [4.87, 1.478, 20.039], [4.833, 9.497, 19.731], [3.165, 4.134, 18.01], [6.702, 1.406, 18.137], [4.85, 0.46, 23.632], [10.104, 8.189, 21.87], [3.103, 8.191, 21.87], [5.002, 0.249, 15.861], [8.353, 7.078, 22.155], [1.485, 2.823, 18.424], [1.381, 8.208, 16.059], [4.852, 7.078, 22.155], [3.104, 4.413, 23.262], [8.173, 7.724, 16.399], [1.354, 5.709, 23.63], [2.992, 6.72, 17.971], [6.55, 5.408, 19.511], [10.163, 6.946, 18.063], [6.202, 7.584, 12.061], [4.784, 8.007, 18.25], [10.167, 4.113, 17.797], [8.354, 3.27, 23.687], [1.386, 6.83, 19.987], [10.101, 5.661, 21.674], [10.189, 1.506, 18.132], [8.354, 1.827, 22.162], [4.796, 6.832, 20.032], [1.353, 3.267, 23.69], [3.096, 0.412, 21.676], [5.022, 3.263, 16.44], [3.103, 5.662, 21.676], [10.099, 0.411, 21.677], [3.097, 5.456, 19.616], [4.853, 8.518, 23.683], [6.6, 0.412, 21.676], [8.352, 2.785, 18.418], [1.319, 4.305, 19.779], [1.35, 0.459, 23.634], [6.605, 5.662, 21.672], [6.606, 2.94, 21.873], [3.102, 9.665, 23.26], [9.879, 9.52, 17.679], [9.996, 0.654, 12.292], [8.338, 10.336, 15.45], [6.602, 9.01, 17.944], [8.842, 2.433, 16.245], [10.119, 3.708, 15.899], [5.691, 6.169, 17.807], [4.834, 4.241, 19.887], [3.226, 9.434, 15.467], [0.274, 2.087, 12.31], [0.443, 2.646, 14.16], [7.261, 0.334, 11.643], [4.123, 5.408, 16.359], [0.72, 0.402, 15.547], [0.298, 7.052, 14.62], [8.535, 8.09, 18.073], [6.52, 9.127, 15.661], [4.688, 7.879, 16.136], [6.717, 3.889, 18.2], [3.139, 1.585, 18.122], [9.585, 0.477, 16.411], [2.106, 1.751, 11.912]]}, "notes_on_the_results": {"known_limit": "Where our DFT code holds a lanthanide's 4f shell in the core, it uses pslibrary's PAW files with an added f projector. That projector was set by agreement with VASP, so a repeat in VASP isn't wholly independent. "}, "run_times": ["melt and quench of 2 cells with the learned potential PET-MAD, 64 runs (166 atoms): 2,446 to 5,198 s each on 4 vCPUs (AMD EPYC, Intel Xeon).", "r²SCAN relaxation in our DFT code, 127 runs (166 atoms): 114 to 1,018 s each on 16 vCPUs (AMD EPYC, Intel Xeon).", "HSE06 single point in our DFT code, 4 runs (166 atoms): 541 to 1,932 s each on 16 vCPUs (AMD EPYC, Intel Xeon)."]}